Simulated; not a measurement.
{"formula": "Ba2Pd5Sb", "space_group": "I4mm", "property": "electric field gradients and quadrupole couplings", "method": {"name": "r²SCAN", "program": "dft", "known_error": "In our tests on 74 crystals, 83 quadrupole couplings of various elements lay typically 10% from the measured ones, and within 25% four times in five, though small ones can be far off."}, "notes": ["Spin–orbit coupling is left out, which can move the gradients at and beside Sb. In our tests it moved some heavy elements' by next to nothing, and Bi's in Bi₂Se₃ by over half."], "caution": "Some of these results are doubtful; see the notes after them.", "values": {"sites": null}, "structure": {"cell": {"a": 6.297, "c": 10.054}, "sites": [["Ba", "4b", 0, 0.5, 0], ["Pd", "2a", 0, 0, 0.054], ["Pd", "8c", 0.2139, 0.2139, 0.2483], ["Sb", "2a", 0, 0, 0.7941]], "relaxed_in": "r²SCAN", "starting_structure": "a calculated one from the Alexandria database"}, "ground_state": {"method": "r²SCAN", "program": "dft", "energy_above_hull_meV_per_atom": 76, "magnetic_order": "none"}, "notes_on_the_results": {"notes": ["The gradients are for atoms at rest. Vzz is the tensor's principal value of largest size, in 10²¹ V/m², and η its asymmetry. C_Q is the size of eQVzz/h, for ¹²¹Sb, which has spin 5/2 and Q = −543 mb (Stone, IAEA, INDC(NDS)-0833, 2021). A site's number counts its element's sites in the structure's order. None is given as a value, since a gradient at Sb didn't settle.", "The gradient at Sb didn't settle, since its Vzz of about +0.80 changes by 0.24 on a coarser mesh of k-points.", "Vzz at other sites: Ba +11.5, Pd1 −13.2, Pd2 −7.88.", "At another element's site that isn't called unsure, a coarser mesh of k-points may change the gradient by up to a quarter, or by 0.04 × 10²¹ V/m² where it is small."]}, "run_times": {"this_property": ["r²SCAN single point with electric field gradients (8 atoms, 2,025 k-points): 19 s on 16 vCPUs (AMD EPYC).", "r²SCAN single point with electric field gradients (8 atoms, 10×10×10 k-mesh): 33 s on 4 vCPUs (AMD EPYC).", "Together these used 7.3 vCPU-minutes."]}}